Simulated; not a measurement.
{"formula": "Cu3S2", "space_group": "R32", "property": "relaxed structure and formation energy", "method": {"name": "r²SCAN", "program": "dft", "known_error": "On compounds other than oxides and halides in our tests, it missed measured formation enthalpies by 0.06 eV per atom and volumes by 1.6% on average. Its competing phases and elements may have used any of our builds. Put on one zero, their energies agreed within 0.13 meV per atom in nine of ten, but about one magnetic run in fifty ended in another state."}, "notes": ["A learned potential took the relaxation's first steps, and DFT finished it. No distortion of lower symmetry was looked for, except any that an order of spins or orbitals brings, so the crystal may be unstable against one.", "The hull is built from a list of measured and predicted phases of these elements, in the same method. Most of those were relaxed by a learned potential and then loosely by DFT, which in a few left the potential's cell as it was.", "In our tests the cohesive energies of 22 transition metals missed by 0.4 eV per atom on average, and a compound carries its elements' errors in proportion.", "The states at the Fermi level are averaged over about 0.1 eV.", "The formation energy is relative to fcc Cu and orthorhombic S₈."], "caution": "Some of these results are doubtful; see the notes after them.", "structure": {"cell": {"a": 5.935, "c": 7.433}, "sites": [["Cu", "9d", 0.7415, 0, 0], ["S", "6c", 0, 0, 0.2501]], "relaxed_in": "r²SCAN", "before_relaxation": {"source": "a calculated one from the Alexandria database", "space_group": "R32", "cell": {"a": 5.964, "c": 7.536}, "sites": [["Cu", "9d", 0.7403, 0, 0], ["S", "6c", 0, 0, 0.2492]]}}, "values": {"formation_energy_eV_per_atom": -0.221, "energy_above_hull_meV_per_atom": 46, "cohesive_energy_eV_per_atom": 3.74, "band_gap_eV": 0.0, "states_at_fermi_level_per_eV_per_atom": 0.54, "unenhanced_sommerfeld_coefficient_mJ_per_K2_per_mol_of_atoms": 1.27, "density_g_per_cm3": 5.6, "volume_Å3_per_atom": 15.12, "magnetic_order": "ferromagnetic", "kind_of_order_is_decided_in_this_method": true, "net_moment_μB_per_formula_unit": 0.84, "dimensions_of_bonding": 3, "is_polar": false, "nearest_neighbours_Å": {"Cu–S": 2.32}, "neighbours": {"Cu": "4 S (2 at 2.32 and 2 at 2.41 Å) and 4 Cu (2 at 2.59 and 2 at 2.66 Å) [CuS₄ tetrahedron, angles 101 to 127°]", "S": "6 Cu (3 at 2.32 and 3 at 2.41 Å)"}, "lowest_mixture_of_other_formulas": [{"formula": "Cu7S4", "space_group": "Pnma", "share_of_atoms": 0.55, "formation_energy_eV_per_atom": -0.237, "structure_is_from": "the Materials Project"}, {"formula": "Cu5S4", "space_group": "I-42m", "share_of_atoms": 0.45, "formation_energy_eV_per_atom": -0.273, "structure_is_from": "Alexandria"}], "energy_above_that_mixture_meV_per_atom": 33}, "notes_on_the_results": {"notes": ["Through its 4 S, Cu shares edges with 4 Cu, and corners with 12 Cu (Cu–S–Cu 113 to 127°).", "The crystal lies 46 meV per atom above another structure of this formula, one built by analogy with a form of Cu₃Se₂, in space group P-42_1m. That structure has a formation energy of −0.267 eV per atom and 15.3 Å³ per atom, and is listed with 10 atoms in its primitive cell. On its own mesh of k-points, that structure's gap is zero in r²SCAN (a full calculation may find another magnetic order, and a gap that differs by about 1 eV).", "DFT often gives a metal weak moments that the real one lacks, so this one's may not be real."]}, "run_times": {"relaxation_and_ground_state": ["The learned potential PET-MAD, first guess at the structure, which DFT may not use (5 atoms): 12 s on 4 vCPUs (AMD EPYC).", "r²SCAN single point, 8 runs: from 9 s (5 atoms, 112 k-points, spin-polarised) to 1.8 min (5 atoms, 1,372 k-points, spin-polarised) on 4 vCPUs (Intel Xeon), summing to 4.9 min.", "r²SCAN single point, 4 runs (10 atoms, spin-polarised, light settings): from 6 s (216 k-points) to 16 s (250 k-points) on 16 vCPUs, summing to 44 s.", "r²SCAN relaxation, 2 runs (5 atoms): 11 s (1,372 k-points, 4 steps) and 14 s (500 k-points, spin-polarised, 5 steps) on 16 vCPUs (Intel Xeon).", "r²SCAN single point with band energies (5 atoms, 1,372 k-points, bands at 301 k-points, spin-polarised): 37 s on 16 vCPUs (Intel Xeon).", "r²SCAN single point with band energies (5 atoms, 1,372 k-points, bands at 3 k-points, spin-polarised): 50 s on 4 vCPUs (Intel Xeon).", "Together these used 52 vCPU-minutes."]}}